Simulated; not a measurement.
{"formula": "RbTl2UI6", "space_group": "R3", "property": "effective masses", "method": {"name": "r²SCAN+U without spin–orbit coupling or phonons, as the bare bands' conductivity masses, averaged over each edge's carriers at 300 K", "program": "The DFT code and BoltzTraP2 26.3.1"}, "notes": ["A carrier's mass is the harmonic mean over directions.", "The distance to the next band is the least at one k-point, among the states within 0.1 eV of the edge.", "A density-of-states mass is that of one band with both spins which would hold as many carriers.", "The moments are held in their order, which a real crystal may have lost at 300 K. Another order, even of nearly the same energy, can halve or double a heavy mass.", "Values are capped at 50 mₑ. A heavier mass is only rough, and the interpolation's noise can make it far too light.", "These masses can depend strongly on the U, and with the same U two codes differed by a quarter in one of our tests. Real carriers in such a crystal may hop as small polarons, which are left out.", "In reality an actinide's 5f bands are much changed by spin–orbit coupling and by correlation, which are left out, so the figures for any edge that is made of them are only a rough guide.", "Coordinates of k are in the reciprocal axes of the conventional cell.", "The remaining notes are on the crystal's structure and ground state.", "The ground state's moments on uranium are the spins alone, without the orbital moments that spin–orbit coupling brings. The real moments on uranium, and their order, may be quite different, or they may vanish.", "In our tests on UO₂, CeO₂ and CeF₃, the gap in r²SCAN+U was about 1 to 3 eV too narrow (against the measured gaps in Chen and Kaltsoyannis, J. Phys. Chem. C 126, 11426, 2022; Lukens et al., Chemical Science, 2023; and Itoh et al., Journal of Luminescence, 2009).", "With spin–orbit coupling a gap in r²SCAN+U is usually too narrow, so it needn't be nearer the real one than the gap without.", "r²SCAN+U can choose the wrong magnetic order, or give one to a crystal that really has none."], "caution": "Some of these results are doubtful; see the notes after them.", "structure": {"cell": {"a": 8.762, "c": 22.82}, "sites": [["Rb", "3a", 0, 0, 0], ["Tl", "3a", 0, 0, 0.1956], ["Tl", "3a", 0, 0, 0.7095], ["U", "3a", 0, 0, 0.5118], ["I", "9b", 0.0478, 0.3497, 0.1036], ["I", "9b", 0.0586, 0.6812, 0.2655]], "relaxed_in": "r²SCAN+U (U = 1 eV on uranium)", "starting_structure": "a calculated one from the Alexandria database"}, "values": {"electron_mass_mₑ": 3.3, "electron_masses_by_direction_mₑ": {"in the ab plane": 4.8, "along c": 2.0}, "electron_density_of_states_mass_mₑ": 3.5, "effective_density_of_conduction_states_at_300_K_per_cm3": 1.6e+20, "conduction_bottom_at": "zone-boundary point k = (0.5, 0, 0.5)", "distance_to_the_next_conduction_band_of_its_spin_eV": 0.0, "distance_to_the_conduction_bottom_of_the_other_spin_eV": 0.38, "hole_mass_mₑ": "over 50", "hole_masses_by_direction_mₑ": {"in the ab plane": "over 50", "along c": "over 50"}, "hole_density_of_states_mass_mₑ": 9.1, "effective_density_of_valence_states_at_300_K_per_cm3": 6.9e+20, "valence_top_at": "Γ", "distance_to_the_next_valence_band_of_its_spin_eV": 0.0, "distance_to_the_valence_top_of_the_other_spin_eV": 1.07}, "ground_state": {"method": "r²SCAN+U", "program": "dft", "energy_above_hull_meV_per_atom": 32, "magnetic_order": "ferromagnetic", "kind_of_order_is_decided_in_this_method": false}, "notes_on_the_results": {"notes": ["Holes, whose edge lies at Γ: 51 mₑ in the ab plane and 65 along c, with a harmonic mean of 55. Their density-of-states mass, that of one band with both spins which would hold as many carriers as all their valleys do, is 9.07 mₑ. At the edge's own wavevector, the next band of its spin lies 0.04 eV lower. Among the states within 0.1 eV of the edge, that vertical distance falls to zero. The other spin's edge lies about 1.07 eV lower.", "The remaining notes are on the crystal's structure and ground state.", "The magnetic order is undecided, since the lowest states are too close to rank with confidence. The spins lie 8.8 Å or more apart and hardly couple, so they would be paramagnetic at all but the lowest temperatures.", "The gap depends on the order: in r²SCAN+U and on the same k-points, another state, with opposed spins and no net moment, has a gap that is 0.08 eV wider."], "on_the_method": {"known_error": "We have no test on magnets or on bands as narrow as its electrons' and holes', whose masses depend strongly on the functional and the U, and whose real carriers often hop as small polarons."}}, "run_times": {"this_property": ["r²SCAN+U single point with band energies, 5 runs (10 atoms, 128 k-points, spin-polarised): from 2.5 min (bands at 23 k-points) to 15 min (bands at 320 k-points) on 16 vCPUs (Intel Xeon), summing to 37 min.", "BoltzTraP2, band interpolation and Boltzmann transport (10 atoms, 11 bands, 299 irreducible k-points): 5 s on 4 vCPUs (Intel Xeon).", "Together these used 9.9 vCPU-hours."]}}